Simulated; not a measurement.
{"formula": "Ca2HfO4", "space_group": "Pbam", "property": "Seebeck coefficient against doping and temperature", "of": {"carriers": "holes"}, "method": {"name": "Boltzmann equation at a constant relaxation time, on HSE06's bands with spin–orbit coupling, as our own script fitted them to its levels and r²SCAN's", "program": "The DFT code and BoltzTraP2 26.3.1", "known_error": "In our only tests with gaps over 1 eV in r²SCAN, on three oxides and TiCoSb, whose gaps reach 2.2 eV, it fell short of all 14 measured coefficients, typically by a third. Our checks add no k-points between the lines that a note describes, so a value can occasionally be off by several times what they show, above all where many bands cross near an edge, as in a supercell."}, "notes": ["Each mass is that of one parabolic band with as many holes and the same conductivity or Seebeck coefficient.", "The values without an axis are for grains of all orientations side by side.", "While one sign of carrier conducts, the coefficient depends on how the relaxation time changes with energy, and not on its length. The second set of values has scattering in proportion to the density of states, which in doped crystals missed measurements by more, nearly always falling short, and sometimes had the wrong sign.", "Doping only moves the Fermi level in the static crystal's bands, which is crude at 10²¹ per cm³. Phonon drag and polarons are left out, and whether the crystal can be so doped or so heated isn't calculated.", "The remaining notes are on the crystal's structure and ground state.", "The gap in r²SCAN is typically 20 to 30% too narrow, by our tests."], "caution": "Some of these results are doubtful; see the notes after them.", "structure": {"cell": {"a": 5.709, "b": 9.847, "c": 3.263}, "sites": [["Ca", "4g", 0.0668, 0.3195, 0], ["Hf", "2b", 0, 0, 0.5], ["O", "4g", 0.2278, 0.0444, 0], ["O", "4h", 0.1378, 0.8065, 0.5]], "relaxed_in": "r²SCAN", "starting_structure": "a calculated one from the Materials Project"}, "values": {"net_doping_per_cm3": [1e+18, 1e+19, 1e+20, 1e+21], "seebeck_coefficient_microvolt_per_K": {"300 K": [664, 466, 275, 112], "600 K": [758, 559, 362, 174], "900 K": [807, 609, 411, 218]}, "seebeck_coefficient_with_scattering_by_density_of_states_microvolt_per_K": {"300 K": [574, 377, 193, 65], "600 K": [688, 490, 295, 119], "900 K": [747, 549, 351, 162]}, "seebeck_coefficient_by_axis_microvolt_per_K": {"a": {"300 K": [679, 481, 286, 102], "600 K": [759, 561, 363, 174], "900 K": [817, 619, 421, 231]}, "b": {"300 K": [658, 461, 272, 114], "600 K": [754, 556, 359, 169], "900 K": [796, 598, 400, 205]}, "c": {"300 K": [663, 465, 274, 113], "600 K": [761, 563, 366, 179], "900 K": [814, 616, 418, 226]}}, "conductivity_over_relaxation_time_1e18_per_ohm_m_s": {"300 K": [0.011, 0.11, 1.0, 9.1], "600 K": [0.0083, 0.083, 0.82, 7.4], "900 K": [0.0065, 0.065, 0.64, 5.9]}, "conductivity_over_relaxation_time_by_axis_1e18_per_ohm_m_s": {"a": {"300 K": [0.0056, 0.057, 0.57, 5.2], "600 K": [0.0045, 0.045, 0.45, 4.0], "900 K": [0.0036, 0.036, 0.36, 3.4]}, "b": {"300 K": [0.015, 0.15, 1.4, 12], "600 K": [0.011, 0.11, 1.1, 10], "900 K": [0.0086, 0.085, 0.85, 7.7]}, "c": {"300 K": [0.012, 0.12, 1.1, 9.7], "600 K": [0.009, 0.09, 0.89, 8.1], "900 K": [0.0072, 0.072, 0.72, 6.7]}}, "fermi_level_below_the_valence_band_top_eV": {"300 K": [-0.13, -0.07, 0.0, 0.08], "600 K": [-0.33, -0.21, -0.09, 0.05], "900 K": [-0.55, -0.37, -0.19, 0.0]}, "conductivity_mass_in_electron_masses": {"300 K": [2.6, 2.6, 2.7, 3.1], "600 K": [3.4, 3.4, 3.5, 3.8], "900 K": [4.3, 4.4, 4.4, 4.8]}, "seebeck_mass_in_electron_masses": {"300 K": [3.7, 3.8, 3.9, 4.1], "600 K": [3.9, 3.9, 3.9, 3.8], "900 K": [3.8, 3.8, 3.8, 3.7]}, "highest_power_factor_over_relaxation_time_1e10_W_per_m_K2_s": {"300 K": 12, "600 K": 22, "900 K": 28}, "doping_at_that_power_factor_per_cm3": {"300 K": 6e+20, "600 K": 1e+21, "900 K": 1e+21}, "seebeck_coefficient_at_that_power_factor_microvolt_per_K": {"300 K": 147, "600 K": 174, "900 K": 218}, "gap_of_these_bands_eV": 5.46}, "ground_state": {"method": "r²SCAN", "program": "dft", "energy_above_hull_meV_per_atom": 3, "magnetic_order": "none"}, "notes_on_the_results": {"notes": ["The bands are r²SCAN's, corrected by a fit to HSE06's own levels at 42 k-points. Near the edges the fit misses a point that is left out of it by about 2 meV, on average.", "The bands have a gap of 5.46 eV, against a gap of 4.36 eV in r²SCAN with spin–orbit coupling.", "Within 0.3 eV of their top, the valence bands have maxima at Γ (one valley), at Γ (one valley, 0.21 eV lower) and at the zone-boundary point k = (0, 0, 0.5) (one valley, 0.24 eV lower). Here k is in the reciprocal axes of the conventional cell. Valleys with a barrier of under 15 meV between them count as one. Where two bands cross, the interpolation can make the crossing look like a valley.", "The sums count the calculated bands' states within 1.2 eV of the band edges, with BoltzTraP2's limit on the Fermi function's argument (fd._FD_XMAX) set to 60. For the second set, our script finds the mean squared velocity at each energy in bins of 0.005 meV, on up to eight randomly shifted k-meshes.", "BoltzTraP2 interpolated the bands from 510 k-points that symmetry leaves distinct, and misses further points near the edges by about 1 meV. The crystal's lattice planes lie up to 9.8 Å apart, so each k-point near a band edge was put on a line of 12 across the zone, at right angles to those planes. As a check, the sums were repeated with lines of half as many, and with a Fourier series that is smoother from one line to the next, each time with other random shifts. That changes the given tables of Seebeck coefficients and conductivities by 4% or less, with a coefficient's size taken as at least 86 μV/K and at most 500.", "The highest power factor is sought among the dopings of 10¹⁷ to 10²¹ per cm³ that give the coefficient the carriers' own sign, and leave the Fermi level within 0.5 eV of the gap. At 600 and 900 K it is still rising at one of those limits.", "The remaining notes are on the crystal's structure and ground state.", "Learned potentials relaxed some other structures of this formula and put them higher, and DFT didn't calculate them, so one may still be lower."]}, "run_times": {"this_property": ["r²SCAN+SOC single point with band energies, 10 runs (14 atoms, 60 k-points): from 11 s (bands at 5 k-points) to 2.5 min (bands at 86 k-points) on 16 vCPUs, summing to 8.5 min.", "Gaussian-process model of a hybrid's correction to the bands, 3 runs: 1 to 2 s each on 4 vCPUs (AMD EPYC), summing to 4 s.", "HSE06+SOC single point with band energies, 3 runs (14 atoms, 30 k-points, light settings): from 1.8 min (bands at 9 k-points) to 2.4 min (bands at 12 k-points) on 16 vCPUs (AMD EPYC), summing to 6.4 min.", "BoltzTraP2, band interpolation and Boltzmann transport, 3 runs (14 atoms, 13 bands): from 26 s to 31 s (both of those: 510 irreducible k-points) on 4 vCPUs (AMD EPYC), summing to 86 s.", "BoltzTraP2, band interpolation and search for valleys (14 atoms, 13 bands, 173 irreducible k-points): 4 s on 4 vCPUs (AMD EPYC).", "Together these used 4.1 vCPU-hours."]}}